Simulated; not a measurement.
{"formula": "Sc6Ga5Sb", "space_group": "Cmmm", "property": "orbital make-up of the electronic states", "method": {"name": "r²SCAN, with Löwdin's projections of the states", "program": "our DFT code", "known_error": "In our tests on 61 crystals, our DFT code and VASP agreed within 0.05 eV on a centre and 1 point on a share nine times in ten, but another choice of orbitals often changes a share by 10 to 60% of itself, and typically moves a centre by 0.1 eV, or by 0.3 for an early metal's d and 0.7 for a metal's p."}, "notes": ["Our DFT code projects the states on free atoms' orbitals, made orthogonal by Löwdin's method, and our own script averages over energy, so counts and shares are approximate.", "A shell's centre is the mean energy of the middle 80% of its filled states, over all its element's atoms, and its marks are the means around their 10% and 90% points. Its count includes its share of the bonds, so a formally empty shell has one too.", "Energies are from the Fermi level, and states are counted down to −17 eV. A shell may have gaps between its marks, so its centre is a mean and needn't be a level. Weight in a distant band can pull a mark far out, and the centre too.", "Densities of states are of both spins, and are converged to about 5%, except beside narrow peaks and in dips. Those at the Fermi level are averaged over about 0.1 eV, so beside a steep edge they take in its tail.", "The rest of the states lies in shells that aren't named, such as most elements' outer s, or in no orbital, as between the atoms. Most metals' empty p shells aren't projected on, so their neighbours' counts and shares take in part of that weight.", "The d shell of Sc is wide enough to take in part of the neighbours' states, so its weight in the filled states and at the Fermi level can be too high.", "These states are calculated without spin–orbit coupling, which would split Sb 5p.", "The remaining notes are on the crystal's structure and ground state.", "r²SCAN can give a metal moments that are too large, or that the real one lacks, and can choose the wrong order."], "values": {"filled_shells": {"Sc 3d": {"electrons_per_atom": 1.9, "centre_eV": -1.8, "lower_mark_eV": -5.6, "upper_mark_eV": -0.2}, "Ga 4s": {"electrons_per_atom": 1.2, "centre_eV": -6.53, "lower_mark_eV": -8.5, "upper_mark_eV": -3.0}, "Ga 4p": {"electrons_per_atom": 2.4, "centre_eV": -2.68, "lower_mark_eV": -6.7, "upper_mark_eV": -0.8}, "Sb 5s": {"electrons_per_atom": 1.5, "centre_eV": -10.3, "lower_mark_eV": -11.1, "upper_mark_eV": -5.6}, "Sb 5p": {"electrons_per_atom": 3.6, "centre_eV": -3.72, "lower_mark_eV": -6.1, "upper_mark_eV": -1.7}}, "states_at_the_fermi_level_per_eV_per_atom": 0.65, "mean_states_per_eV_per_atom_in_ranges_from_the_fermi_level": {"−1.5 to 0 eV": 0.55, "−0.3 to 0 eV": 0.64, "0 to 0.3 eV": 0.59, "0 to 1.5 eV": 0.7}, "shares_at_the_fermi_level_percent": {"Sc 3d": 69, "Ga 4p": 18, "Ga 4s": 3, "Sb 5p": 3, "Sb 5s": 1, "the rest": 6}, "states_at_the_fermi_level_per_eV_per_atom_of_its_element": {"Sc 3d": 0.9, "Ga 4s": 0.053, "Ga 4p": 0.28, "Sb 5s": 0.061, "Sb 5p": 0.23}}, "structure": {"cell": {"a": 4.344, "b": 13.134, "c": 8.142}, "sites": [["Sc", "4k", 0, 0, 0.2407], ["Sc", "8n", 0, 0.3321, 0.2419], ["Ga", "2b", 0.5, 0, 0], ["Ga", "4i", 0, 0.1665, 0], ["Ga", "4j", 0, 0.1797, 0.5], ["Sb", "2c", 0.5, 0, 0.5]], "relaxed_in": "r²SCAN", "starting_structure": "a calculated one from the Alexandria database"}, "ground_state": {"method": "r²SCAN", "program": "our DFT code", "energy_above_hull_meV_per_atom": 131, "magnetic_order": "antiferromagnetic"}, "notes_on_the_results": {"notes": ["Within 1.5 eV of the Fermi level the density of states, per eV and atom and averaged over about 0.1 eV, is highest (0.97) at +0.85 eV. Within 1.5 eV of the Fermi level it is lowest (0.33) at −0.45 eV."]}, "run_times": {"this_property": ["Our DFT code, r²SCAN single point with density of states (12 atoms, 405 k-points, 2,048-point k-mesh for the density of states, spin-polarised): 3.0 min on 16 vCPUs (AMD EPYC)."]}}